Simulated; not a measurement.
{"formula": "Y2Pt4Ga3Sn", "space_group": "P-4m2", "property": "Mössbauer parameters", "of": {"nucleus": "119Sn"}, "method": {"name": "r²SCAN", "program": "dft", "known_error": "In our tests its isomer shifts missed 27 measured ones by 0.12 mm/s on average, and its splittings were typically a quarter off, and too large for tin(II)."}, "notes": ["The parameters are for atoms at rest. Velocities are for the γ ray of 23.87 keV. The splitting has the sign of eQVzz, for the excited level's tabulated quadrupole moment Q of −132 mb (Stone, IAEA, INDC(NDS)-0833, 2021).", "The isomer shift is against CaSnO₃ or SnO₂, from the density at the nucleus by a straight line that is fitted to the measured shifts of 27 sites. How well it ranks similar crystals hasn't been tested.", "Spin–orbit coupling is left out, which can move the gradients at and beside Pt and Sn. In our tests it moved some heavy elements' by next to nothing, and Bi's in Bi₂Se₃ by over half."], "values": {"sites": {"Sn": {"isomer_shift_mm_per_s": 1.51, "quadrupole_splitting_mm_per_s": 0.6, "Vzz_1e21_V_per_m2": -7.19, "asymmetry": 0, "Vzz_axis": "along c"}}}, "structure": {"cell": {"a": 4.127, "c": 11.122}, "sites": [["Y", "2g", 0, 0.5, 0.2437], ["Pt", "1a", 0, 0, 0], ["Pt", "1b", 0.5, 0.5, 0], ["Pt", "2g", 0, 0.5, 0.6514], ["Ga", "1c", 0.5, 0.5, 0.5], ["Ga", "2g", 0, 0.5, 0.8695], ["Sn", "1d", 0, 0, 0.5]], "relaxed_in": "r²SCAN", "starting_structure": "a calculated one from the Alexandria database"}, "ground_state": {"method": "r²SCAN", "program": "dft", "energy_above_hull_meV_per_atom": 31, "magnetic_order": "none"}, "notes_on_the_results": {"notes": ["By Löwdin's projections, Sn's valence shell holds 1.25 s and 2.80 p electrons, of which the p orbital along the axis of Vzz holds 1.04 electrons, and the two across it 0.88 each on average. These counts move charge from anions to cations, so they compare only between sites with like neighbours, and to about 0.03 electron. In our tests an imbalance of under 0.2 electron followed the gradient poorly. In a few test crystals an s electron was worth about +3.6 mm/s of shift, and a p electron −0.4."]}, "run_times": {"this_property": ["r²SCAN single point with electric field gradients (10 atoms, 1,960 k-points): 24 s on 16 vCPUs (AMD EPYC).", "r²SCAN single point with electric field gradients (10 atoms, 968 k-points): 53 s on 4 vCPUs (AMD EPYC).", "r²SCAN single point (10 atoms, 432 k-points): 38 s on 4 vCPUs (AMD EPYC).", "Together these used 12 vCPU-minutes."]}}